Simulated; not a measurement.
{"material": "Ga0.75Sc0.25N with Gd on 2.08% of the cation sites, stress-free", "series": ["Wurtzites with 1 Gd on cation sites, in a cell of 48 formula units, stress-free: the host changes", "Ga0.75Sc0.25N with 1 X on cation sites, in a cell of 48 formula units, stress-free: the element X changes", "Ga0.75Sc0.25N with n Gd on cation sites, in a cell of 48 formula units, stress-free: the number n changes"], "method": "Plane-wave PAW DFT in our DFT code, with static nuclei, in a neutral periodic cell of 48 formula units, Ga35Sc12GdN48. Structures were searched with the learned potential PET-MAD, which also proposed the steps, and relaxed on r²SCAN+rVV10's forces at the k-point (¼, ¼, ¼). Values in r²SCAN, PBEsol and LDA are each relaxed again in that functional, on its own lattice, and HSE06's are single points on the r²SCAN+rVV10 structures. Energies, gaps and charges are taken on four k-points that include Γ, after a search for lower electronic states, which also tries spin in the main method, and in the others if the gap is narrow. A gap is between the last filled and the first empty level there, a defect's included. The smooth cutoff is centred at 570 eV, or 510 eV in HSE06. The cell's size and c/a are free, and it keeps its hexagonal or cubic shape. The cations are in one fixed quasi-random arrangement. The 4f shell of Gd is held in the core. Coordinations are Hoppe's effective ones, with their weighted bond lengths. The layered structure is the wurtzite's own cell, relaxed with each column's mean buckling held at zero, so it needn't be a minimum. Rock salt and zinc blende have a quasi-random arrangement of their own. Two cells' levels are lined up by the mean electrostatic potential at their N atoms. There is no vibrational, surface or interface energy.", "known_errors": ["The checks against measurements give mean differences, for r²SCAN+rVV10 unless another method is named. Our marks were set beforehand. A value's is in brackets, and changes between compositions or stresses have to be within 50% of their size, with 80% going the right way.", "The lattice constant a, against AlScN and GaScN films: 0.8% off on 13 values (mark 1%); the changes are 31% off; 9 of 9 go the right way. This met our marks.", "The ratio c/a, against AlScN, AlBN, GaScN and ZnMgO films: 0.9% off on 20 values (mark 1.5%); the changes are 33% off; 12 of 12 go the right way. This met our marks.", "The HSE06 gap, against AlScN, AlBN, AlYN and ZnMgO films: 12% off on 13 values (mark 10%); the changes are 39% off; 7 of 8 go the right way. This missed our marks.", "The dopant's share past which rock salt is lower than wurtzite, against where it first appears in films: 33% off on 4 values (mark 25%). This missed our marks. It's 49% against 35 to 40% in AlScN, 37% against 58% in ZnMgO, and 19% against 30% in AlCrN.", "Other dopants weren't checked, nor the effects of vacancies or strain.", "VASP's r²SCAN+rVV10 differs by 1% on 7 energies (of 339 meV per formula unit on average).", "In undoped crystals, on 33 energies (of 350 meV per formula unit on average), the differences from the RPA are 3% for r²SCAN+rVV10, 5% for r²SCAN, 9% for PBEsol, 6% for LDA and 4% for HSE06.", "A doped cell's stress-free phases are searched twice, the second time harder. So a lower form may remain.", "Another quasi-random arrangement of the dopants changed 36 energies between phases by 5% on average, and 27 meV per formula unit at most."], "energy_over_the_wurtzite_phase_meV_per_formula_unit": {"layered hexagonal (held flat)": {"r²SCAN+rVV10": 261.2, "r²SCAN": 271.8, "PBEsol": 240.1, "LDA": 243.8, "HSE06": 269.3, "methods_agree_on_the_sign": "yes"}, "rock salt": {"r²SCAN+rVV10": 464.0, "r²SCAN": 519.8, "PBEsol": 436.5, "LDA": 433.6, "HSE06": 527.9, "methods_agree_on_the_sign": "yes"}, "zinc blende": {"r²SCAN+rVV10": 58.7, "r²SCAN": 58.1, "PBEsol": 53.0, "LDA": 53.7, "HSE06": 63.0, "methods_agree_on_the_sign": "yes"}}, "lowest_of_these": {"r²SCAN+rVV10": "wurtzite", "r²SCAN": "wurtzite", "PBEsol": "wurtzite", "LDA": "wurtzite", "HSE06": "wurtzite"}, "changes": {"from": "GaN with Sc on 25% of the cation sites, stress-free", "the layered hexagonal (held flat) phase's energy over the wurtzite phase's, in meV per formula unit": {"r²SCAN+rVV10": -7.0, "r²SCAN": -7.0, "PBEsol": -8.2, "LDA": -8.3, "HSE06": -6.8, "methods_agree_on_the_sign": "yes"}, "the rock salt phase's energy over the wurtzite phase's, in meV per formula unit": {"r²SCAN+rVV10": -8.4, "r²SCAN": -9.0, "PBEsol": -10.3, "LDA": -10.0, "HSE06": -8.9, "methods_agree_on_the_sign": "yes"}, "the zinc blende phase's energy over the wurtzite phase's, in meV per formula unit": {"r²SCAN+rVV10": 6.8, "r²SCAN": 6.5, "PBEsol": 6.2, "LDA": 6.6, "HSE06": 6.4, "methods_agree_on_the_sign": "yes"}, "the wurtzite phase's gap, in eV": {"r²SCAN+rVV10": -0.03, "r²SCAN": -0.03, "PBEsol": -0.03, "LDA": -0.04, "HSE06": -0.05, "methods_agree_on_the_sign": "too close to tell"}, "the wurtzite phase's last filled and first empty levels, in eV": {"HSE06": [-0.02, -0.07]}}, "phases": {"wurtzite": {"search": "PET-MAD relaxed 51 starts, of which 51 kept this phase, and r²SCAN+rVV10 refined 2.", "r²SCAN+rVV10": {"a_A": 3.28, "c_A": 5.205, "c_over_a": 1.587, "mean_u": 0.3841, "least_and_most_buckling_of_a_column_A": [0.47, 0.67], "volume_per_cation_site_A3": 24.25, "by_element": {"Ga": {"coordination": 4.0, "bond_A": 1.957, "bader_charge_e": 1.65}, "Sc": {"coordination": 4.0, "bond_A": 2.077, "bader_charge_e": 1.89}, "Gd": {"coordination": 4.0, "bond_A": 2.225, "bader_charge_e": 1.87}, "N": {"coordination": 3.9, "bond_A": 1.983, "bader_charge_e": -1.71}}}, "r²SCAN": {"a_A": 3.286, "c_A": 5.22}, "PBEsol": {"a_A": 3.281, "c_A": 5.208}, "LDA": {"a_A": 3.252, "c_A": 5.159}, "gap_eV": {"r²SCAN+rVV10": 2.8, "r²SCAN": 2.8, "PBEsol": 2.35, "LDA": 2.55, "HSE06": 3.61}}, "layered hexagonal (held flat)": {"r²SCAN+rVV10": {"a_A": 3.431, "c_A": 4.578, "c_over_a": 1.334, "mean_u": 0.5, "least_and_most_buckling_of_a_column_A": [0.0, 0.0], "volume_per_cation_site_A3": 23.34, "by_element": {"Ga": {"coordination": 3.9, "bond_A": 1.989, "bader_charge_e": 1.68}, "Sc": {"coordination": 4.6, "bond_A": 2.119, "bader_charge_e": 1.9}, "Gd": {"coordination": 4.7, "bond_A": 2.25, "bader_charge_e": 1.87}, "N": {"coordination": 4.0, "bond_A": 2.023, "bader_charge_e": -1.74}}}, "r²SCAN": {"a_A": 3.434, "c_A": 4.605}, "PBEsol": {"a_A": 3.434, "c_A": 4.575}, "LDA": {"a_A": 3.405, "c_A": 4.528}, "gap_eV": {"r²SCAN+rVV10": 1.93, "r²SCAN": 1.92, "PBEsol": 1.5, "LDA": 1.71, "HSE06": 2.69}, "last_filled_and_first_empty_levels'_shifts_from_the_wurtzite_phase_eV": {"HSE06": [0.83, -0.09]}}, "rock salt": {"search": "PET-MAD relaxed 51 starts, of which 51 kept this phase, and r²SCAN+rVV10 refined 2.", "r²SCAN+rVV10": {"a_A": 4.311, "volume_per_cation_site_A3": 20.02, "by_element": {"Ga": {"coordination": 5.9, "bond_A": 2.129, "bader_charge_e": 1.71}, "Sc": {"coordination": 5.9, "bond_A": 2.195, "bader_charge_e": 1.92}, "Gd": {"coordination": 5.9, "bond_A": 2.29, "bader_charge_e": 1.91}, "N": {"coordination": 5.9, "bond_A": 2.146, "bader_charge_e": -1.76}}}, "r²SCAN": {"a_A": 4.32}, "PBEsol": {"a_A": 4.312}, "LDA": {"a_A": 4.274}, "gap_eV": {"r²SCAN+rVV10": 1.84, "r²SCAN": 1.82, "PBEsol": 1.3, "LDA": 1.35, "HSE06": 2.6}, "last_filled_and_first_empty_levels'_shifts_from_the_wurtzite_phase_eV": {"HSE06": [0.6, -0.41]}}, "zinc blende": {"search": "PET-MAD relaxed 51 starts, of which 51 kept this phase, and r²SCAN+rVV10 refined 2.", "r²SCAN+rVV10": {"a_A": 4.601, "volume_per_cation_site_A3": 24.34, "by_element": {"Ga": {"coordination": 4.0, "bond_A": 1.961, "bader_charge_e": 1.62}, "Sc": {"coordination": 4.0, "bond_A": 2.069, "bader_charge_e": 1.88}, "Gd": {"coordination": 4.0, "bond_A": 2.218, "bader_charge_e": 1.85}, "N": {"coordination": 3.9, "bond_A": 1.985, "bader_charge_e": -1.69}}}, "r²SCAN": {"a_A": 4.61}, "PBEsol": {"a_A": 4.602}, "LDA": {"a_A": 4.56}, "gap_eV": {"r²SCAN+rVV10": 2.67, "r²SCAN": 2.67, "PBEsol": 2.23, "LDA": 2.42, "HSE06": 3.52}, "last_filled_and_first_empty_levels'_shifts_from_the_wurtzite_phase_eV": {"HSE06": [-0.11, -0.21]}}}, "r²SCAN+rVV10_structure_of_the_wurtzite_phase": {"cell_A": [[9.841, 0.0, 0.0], [0.0, 11.363, 0.0], [0.0, 0.0, 10.409]], "fractional_positions": {"Ga": "0.9988 0.0043 0.0005; 0.1640 0.2499 0.0011; 0.9995 0.1635 0.2508; 0.1635 0.4063 0.2487; 0.9947 0.0008 0.5010; 0.1565 0.2521 0.5016; 0.9956 0.1686 0.7516; 0.1621 0.4146 0.7527; 0.9985 0.4922 0.9958; 0.1622 0.9221 0.2537; 0.9958 0.4965 0.5099; 0.1601 0.7528 0.5135; 0.9923 0.6639 0.7523; 0.1611 0.9228 0.7484; 0.3331 0.1730 0.2602; 0.5020 0.4128 0.2546; 0.5077 0.2498 0.5016; 0.3331 0.4970 0.0050; 0.5017 0.7486 0.9960; 0.5058 0.9210 0.2546; 0.5091 0.7513 0.5036; 0.5028 0.9147 0.7470; 0.8346 0.2475 0.0000; 0.6665 0.1636 0.2562; 0.6723 0.9987 0.5037; 0.8341 0.2491 0.5036; 0.6735 0.1648 0.7487; 0.8348 0.4153 0.7531; 0.6661 0.5018 0.9984; 0.8327 0.7515 0.9964; 0.8318 0.9239 0.2525; 0.6753 0.5015 0.5042; 0.8332 0.7511 0.5082; 0.6740 0.6697 0.7526; 0.8386 0.9174 0.7497", "Sc": "0.1638 0.7537 0.9810; 0.3308 0.0012 0.0084; 0.5025 0.2536 0.0012; 0.3331 0.9965 0.4840; 0.3295 0.1643 0.7397; 0.5046 0.4181 0.7430; 0.3358 0.6740 0.2450; 0.3286 0.4966 0.4877; 0.3360 0.6658 0.7415; 0.6716 0.9958 0.9951; 0.8304 0.4067 0.2470; 0.6635 0.6714 0.2454", "Gd": "0.0022 0.6678 0.2491", "N": "0.9993 0.0018 0.1902; 0.1662 0.2433 0.1911; 0.9968 0.1645 0.4395; 0.1497 0.4117 0.4361; 0.9977 0.0051 0.6884; 0.1520 0.2540 0.6882; 0.9989 0.1691 0.9405; 0.1677 0.4148 0.9413; 0.0052 0.4815 0.1800; 0.1779 0.7693 0.1775; 0.9988 0.6637 0.4655; 0.1499 0.9110 0.4410; 0.9988 0.4985 0.6980; 0.1546 0.7553 0.7049; 0.9878 0.6567 0.9431; 0.1587 0.9297 0.9341; 0.3341 0.0057 0.2169; 0.5012 0.2478 0.2031; 0.3313 0.1803 0.4504; 0.5145 0.4144 0.4451; 0.3333 0.9876 0.6855; 0.5114 0.2433 0.6893; 0.3274 0.1715 0.9402; 0.4999 0.4258 0.9419; 0.3314 0.4899 0.1993; 0.5000 0.7647 0.1829; 0.3319 0.6793 0.4520; 0.5159 0.9121 0.4412; 0.3227 0.4923 0.6849; 0.5147 0.7522 0.6897; 0.3412 0.6593 0.9444; 0.4970 0.9095 0.9342; 0.6659 0.0037 0.1961; 0.8320 0.2342 0.1875; 0.6703 0.1640 0.4446; 0.8346 0.4146 0.4482; 0.6710 0.9989 0.6935; 0.8338 0.2509 0.6912; 0.6750 0.1685 0.9351; 0.8301 0.4130 0.9426; 0.6583 0.4968 0.1856; 0.8238 0.7676 0.1813; 0.6718 0.6657 0.4462; 0.8340 0.9153 0.4420; 0.6807 0.5076 0.6917; 0.8347 0.7536 0.6951; 0.6686 0.6674 0.9421; 0.8467 0.9125 0.9353"}}, "run_times": ["one phase's search with PET-MAD, and its r²SCAN+rVV10 relaxations in our DFT code, 6 runs (96 atoms): 121 to 330 s each on 8 vCPUs (AMD EPYC).", "one route's r²SCAN+rVV10 relaxations and elastic bands in our DFT code, with starts and steps from PET-MAD (96 atoms): 783 s on 8 vCPUs (AMD EPYC).", "r²SCAN+rVV10 single points in our DFT code, with a search for lower electronic states and Bader charges (96 atoms): 636 s on 16 vCPUs (AMD EPYC).", "the phases, bands and saddle relaxed again in r²SCAN, in our DFT code, with steps from PET-MAD (96 atoms): 430 s on 8 vCPUs (AMD EPYC).", "r²SCAN single points in our DFT code, with a search for lower electronic states (96 atoms): 327 s on 16 vCPUs (AMD EPYC).", "the phases, bands and saddle relaxed again in PBEsol, in our DFT code, with steps from PET-MAD (96 atoms): 630 s on 8 vCPUs (AMD EPYC).", "PBEsol single points in our DFT code, with a search for lower electronic states (96 atoms): 181 s on 16 vCPUs (AMD EPYC).", "the phases, bands and saddle relaxed again in LDA, in our DFT code, with steps from PET-MAD (96 atoms): 337 s on 8 vCPUs (AMD EPYC).", "LDA single points in our DFT code, with a search for lower electronic states (96 atoms): 185 s on 16 vCPUs (AMD EPYC).", "HSE06 single points in our DFT code, with a search for lower electronic states (96 atoms): 45 s on one H200."]}